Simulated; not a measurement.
{"defect": "a vacancy of O", "place": "1.8 Å into the amorphous Al₂O₃ from interface 1, the upper As-terminated (001) face of GaAs under Al₂O₃", "stack": "Al₂O₃ on As-terminated GaAs(001)", "series": ["the O vacancy in a stack of Al₂O₃ on As-terminated GaAs(001), by its depth at interface 1, the upper As-terminated (001) face of GaAs under Al₂O₃"], "model": "The clean cell has 242 atoms and is 11.3 × 11.3 Å in the plane. It repeats 19 Å of GaAs and 12 Å of amorphous Al₂O₃, with no vacuum. The cell is a periodic stack of 19 Å of GaAs(001), at its own r²SCAN lattice in the plane, and 12 Å of amorphous Al₂O₃, of about 3.1 g/cm³. The channel's two faces have 12 As–Al and 4 As–H bonds, and 4 As–As between their own atoms. The film has just enough oxygen to close every shell. The learned potentials NEP89 and PET-MAD melted the film and cooled it over about 110 ps, with restraints that kept the faces' chosen bonds, the layers and a small dipole, and kept it from crystallising. It was chosen from several such quenches for a clean gap and a weak field in the channel, in r²SCAN. r²SCAN made and undid 24 defects in it, to let it settle, and relaxed its atoms and its period. A real interface has many local structures, and this is only one model. Its faces' As was allowed to bond to the film's metal but not to O, which sets a large dipole. Eight As atoms there are threefold. In HSE06 the film's bands, and probably its defects' levels with them, lie 1.0 eV lower against the channel than on a cation-terminated (001) face, and the barrier for electrons is 0.4 eV in place of 1.4. Measured barriers are nearer the latter.", "method": "Plane-wave PAW DFT in our DFT code, with waves that fade out about a cutoff of 510 eV and end at 561, the one k-point (¼, ¼, ¼) and 0.01 eV of Gaussian smearing. The meta-GGA r²SCAN and the screened hybrid HSE06 each relaxed all the atoms, at a fixed lattice. The learned potential PET-MAD, which knows no charge, relaxed 56 starts near this site and proposed 22 forms. Rough neutral single points, and then the relaxed states' orbitals, suggested which charges could be stable with the Fermi level between about -1.6 and 1.5 eV on HSE06's scale below. No charge past ±4 was tried, nor past ±2 in a cell that differs from the clean one only by an O atom or an added H. r²SCAN relaxed the likeliest forms, and some that were built by rule, with the charge +2, 0, −1 or −2. In each charge that it held, it also relaxed any new form among the lowest two that another learned potential found from those forms and 32 or more distortions. That search had two rounds, whose starts and forms are counted together, repeats included. The second had more and other distortions, and handed up to twice as many forms to r²SCAN. HSE06 relaxed the lowest of them and further starts, with the charge 0, −1 or −2. Each charge's lowest state was then solved again, in every functional, with a free spin and a search for lower electronic states. A charge counts only if it stays at the defect. Its periodic images are removed by this study's own solution of Komsa and Pasquarello's model, with a Gaussian charge and a fitted dipole between layers of calculated permittivity, lined up at the far atoms. As a check, HSE06 relaxed each state again in a cell of twice the area, without that search. A layer's band edges are calculated apart, in the same functional on a k-mesh, and lined up by the potential at its inner atoms. They are the bulk material's, and lack a thin layer's confinement, though a monolayer's are those of the lone sheet. A crystal's have r²SCAN's shift from spin–orbit coupling, which nothing else has, and a glass's lie in the tails of its bands. No energy has vibrations or temperature.", "known_errors": "Against 10 measured levels of dangling bonds at Si and SiC under SiO₂, HSE06 was 0.58 eV off on average (28% of the gap). That failed our check, as it did no better between like cases than predicting no change. On Si its +1/0 levels were on average 0.31 eV too low (28%), and its 0/−1 levels 0.13 eV too high (12%). On SiC those of a C adatom over a second-layer C, which may not be the measured centre, were 2.01 eV too high (62%). Against 46 measured levels of main-group defects in bulk crystals, placed in the middle of such stacks' channels, HSE06 gave a value for 43, and was 0.13 eV off on average (7% of the gap). That missed our marks, but beat predicting no change between like cases. Against 24 measured levels of transition metals placed likewise, HSE06 was 0.18 eV off on average (13% of the gap). That passed our check. Against 9 measured levels in insulators, which are less surely assigned, HSE06 gave a value for 7, and was 0.54 eV off on average (8% of the insulator's calculated gap), mostly too low. That missed our marks, but beat predicting no change between like cases. Against 36 measured valence offsets at insulators, HSE06 was 0.73 eV off on average (36% of their size), mostly too low. That missed our marks, but beat predicting no change between like cases. HSE06's isotropic hyperfine couplings were a median of 22% from 9 measured ones. That missed our marks, but beat predicting no change between like cases. This stack's HSE06 barrier for holes from GaAs into amorphous Al₂O₃, as a mean over its interfaces, is 1.01 eV (36%) over the median of 3 laboratories' measurements, which span 0.7 eV. This stack's HSE06 barrier for electrons from the valence edge of GaAs into amorphous Al₂O₃, as a mean over its interfaces, is 1.87 eV (54%) under the median of 2 laboratories' measurements. A 4×4 k-mesh moved r²SCAN's formation energies of seven defects by up to 0.03 eV (about 1%) in a stack on Si that is 12 Å wide, and a Si vacancy's by 0.18 eV (about 5%) in one of 11 Å. The search for forms had one round unless the method says two, and it can miss a lower one, above all in a glass. After one round, a harder search put some charge over 0.1 eV lower in r²SCAN in 18 of 70 random defects, by 0.55 eV on average (19% of those formation energies) and up to 1.3. After two, a third round did so in 8 of 50 others, by 0.47 eV on average (23% of those formation energies) and up to 1.0. A state with fewer than two unpaired electrons had our DFT code's light search for lower electronic states, and its standard one lowered none of 180 such states. In 139 defects, VASP's r²SCAN levels on the same structures differed by 0.02 eV on average (0.8% of the first layer's HSE06 gap).", "notes": ["No vacancy was annealed. An ionic glass can close up around an ionised one, so charge +2 may reach lower forms, which would raise its levels. In two bulk cells of amorphous IGZO, anneals gained 0.5 to 0.9 eV, though much of that may have been the glass's own ageing.", "The defect may have further levels in its own layer's wider gap, since a charge whose orbital lies in the bands of GaAs can't be kept on it here.", "A level within about 1 eV of an edge of amorphous Al₂O₃ may be that of a carrier which the glass traps by itself, beside the defect.", "At a level outside the gap of GaAs, one of the two charges would in time give its carrier to those bands. It stays at the defect here, since this thin cell's gap is wider or its own atoms hold it."], "conventions": "Edges, levels and orbitals count from each functional's own valence edge of GaAs, where that layer comes nearest to the defect. A formation energy has the Fermi level there, and exchanges atoms with O₂ molecules. Atoms keep their numbers in the clean stack. The near atoms' places count from the defect's centre, with z across the layers. Each is at its periodic image nearest that, so a bond may cross the cell's edge. An IAO charge is an atom's charge in our DFT code's intrinsic atomic orbitals. A distortion includes any shift of whole layers against each other, which so small a cell can exaggerate.", "the_site_in_the_clean_stack_in_HSE06": {"atoms": [{"atom": "O189", "bonds_angstrom": ["Al 1.766", "Al 1.814", "Al 1.907"], "bond_angles_degrees": [92.1, 112.7, 150.1], "iao_charge": -0.9}], "distances_between_its_neighbours_angstrom": [2.65, 2.98, 3.6]}, "band_edges_eV": {"HSE06": {"GaAs": {"valence": 0.0, "conduction": 1.25}, "amorphous Al₂O₃": {"valence": -3.96, "conduction": 1.48}}, "HISS": {"GaAs": {"valence": 0.0, "conduction": 1.62}, "amorphous Al₂O₃": {"valence": -4.55, "conduction": 1.95}}, "TASK": {"GaAs": {"valence": 0.0, "conduction": 1.56}, "amorphous Al₂O₃": {"valence": -3.68, "conduction": 2.44}}, "r²SCAN": {"GaAs": {"valence": 0.0, "conduction": 0.85}, "amorphous Al₂O₃": {"valence": -3.32, "conduction": 1.05}}, "G₀W₀ from HSE06, in the bulk crystal, on HSE06's scale, with no like correction to the defect's levels": {"known_error": "G₀W₀'s edges aren't shown to be better than the hybrids'. It has no vertex terms or vibrations, its gap of Si is 1.41 eV, or 26% over the 1.12 measured at room temperature, and a start from r²SCAN made seven crystals' gaps 6 to 15% narrower.", "GaAs": {"valence": -0.58, "conduction": 0.91}}}, "lowest held charges as the Fermi level rises through the gap of GaAs": {"HSE06": ["0"], "HISS": ["0"], "TASK": ["0", "−1", "−2"], "r²SCAN": ["0"]}, "charge_transition_levels": [{"charges": "0/−1", "eV": {"HSE06": 1.51, "HISS": 1.68, "TASK": 1.43, "r²SCAN": 1.24}, "against GaAs": {"over the conduction edge": ["HSE06", "HISS", "r²SCAN"], "in the gap": ["TASK"]}, "in_HSE06": {"both_charges_can_be_the_lowest": false, "mass_weighted_distortion_angstrom_root_u": 8.0, "note": "The two charges differ in their bonds, so the distortion and any relaxation energy include that rebonding, which may have a barrier.", "from the edges of GaAs, eV": {"over_valence": 1.51, "under_conduction": -0.26}, "from the edges of amorphous Al₂O₃, eV": {"over_valence": 5.47, "under_conduction": -0.03}, "at the fixed atoms of charge −1": {"vertical_level_eV": 0.41, "relaxation_energy_eV": 1.1}, "eV in a cell of twice the area": 1.5}}, {"charges": "0/−2", "eV": {"HSE06": 1.47, "HISS": 1.67, "TASK": 1.44}, "against GaAs": {"over the conduction edge": ["HSE06", "HISS"], "in the gap": ["TASK"]}, "in_HSE06": {"both_charges_can_be_the_lowest": true, "mass_weighted_distortion_angstrom_root_u": 13.8, "note": "The two charges differ in their bonds, so the distortion and any relaxation energy include that rebonding, which may have a barrier.", "from the edges of GaAs, eV": {"over_valence": 1.47, "under_conduction": -0.22}, "from the edges of amorphous Al₂O₃, eV": {"over_valence": 5.42, "under_conduction": 0.01}, "eV in a cell of twice the area": 1.43}}, {"charges": "−1/−2", "eV": {"HSE06": 1.42, "HISS": 1.67, "TASK": 1.44}, "against GaAs": {"over the conduction edge": ["HSE06", "HISS"], "in the gap": ["TASK"]}, "in_HSE06": {"both_charges_can_be_the_lowest": false, "mass_weighted_distortion_angstrom_root_u": 8.2, "note": "The two charges differ in their bonds, so the distortion and any relaxation energy include that rebonding, which may have a barrier.", "from the edges of GaAs, eV": {"over_valence": 1.42, "under_conduction": -0.17}, "from the edges of amorphous Al₂O₃, eV": {"over_valence": 5.38, "under_conduction": 0.06}, "at the fixed atoms of charge −2": {"vertical_level_eV": 0.08, "relaxation_energy_eV": 1.34}, "eV in a cell of twice the area": 1.35}}], "U = E(q+1) + E(q−1) − 2E(q), in eV, by q": {"−1": {"HSE06": -0.09, "HISS": -0.01, "TASK": 0.01}}, "charge_states": [{"charge": "0", "formation_energy_eV": {"HSE06": 5.99, "HISS": 6.44, "r²SCAN": 6.28}, "in_HSE06": {"net_spin_moment_mu_B": 0, "atoms": [{"atom": "Al119", "bonds_angstrom": {"O241": 1.815, "O164": 1.834, "O238": 1.867, "Al242": 2.576}, "bond_angles_degrees": [91.9, 93.9, 97.3, 113.5, 117.2, 135.5], "iao_charge": 0.89, "iao_charge_in_the_clean_stack": 1.36}, {"atom": "Al242", "bonds_angstrom": {"O155": 1.818, "O188": 1.872, "As100": 2.458, "Al119": 2.576}, "bond_angles_degrees": [89.3, 95.5, 110.7, 112.0, 112.5, 129.1], "iao_charge": 0.7, "iao_charge_in_the_clean_stack": 1.1}, {"atom": "Al192", "bonds_angstrom": {"O218": 1.765, "O164": 1.795, "O126": 1.869, "As103": 2.45}, "bond_angles_degrees": [96.2, 103.6, 112.2, 114.2, 114.3, 114.4], "iao_charge": 1.13, "iao_charge_in_the_clean_stack": 1.11}, {"atom": "O126", "bonds_angstrom": {"Al234": 1.755, "Al192": 1.869, "Al213": 1.998}, "bond_angles_degrees": [88.4, 129.9, 139.6], "iao_charge": -0.89, "iao_charge_in_the_clean_stack": -0.9}, {"atom": "Al152", "bonds_angstrom": {"O212": 1.738, "O168": 1.761, "O137": 1.774, "O167": 1.804}, "bond_angles_degrees": [88.9, 98.1, 101.8, 110.9, 111.0, 142.3], "iao_charge": 1.35, "iao_charge_in_the_clean_stack": 1.32}], "distances_across_the_defect_angstrom": {"Al119–Al242": 2.58, "Al119–Al192": 3.13, "Al242–Al192": 4.58}, "new_bonds_angstrom": {"Al119–Al242": 2.58, "O126–Al192": 1.87}, "broken_bonds_angstrom": {"O126–Al152": 2.78}, "largest_move_of_a_host_atom_angstrom": {"within 5 Å": 1.07, "beyond": 0.28}, "included_correction_for_periodic_images_eV": 0.0, "near_atoms_angstrom": {"Al119": [-0.98, -0.99, 0.59], "Al242": [-0.91, 1.39, -0.39], "O164": [0.09, -2.48, 0.5], "O188": [0.18, 2.83, 0.09], "O241": [-1.26, -1.03, 2.39], "Al192": [1.78, -2.3, -0.07], "O238": [-2.8, -1.22, 0.24], "O218": [2.74, -1.14, 0.87], "O155": [-2.63, 1.63, 0.14], "Al226": [-0.14, 0.08, 3.22], "Al165": [2.76, 0.49, 1.78], "As100": [-1.4, 1.43, -2.8], "Al144": [2.13, 2.74, 0.22], "O186": [3.24, 1.35, 0.08], "O228": [-1.03, 1.49, 3.01], "O129": [1.6, -0.18, 3.12], "O170": [2.13, 2.21, 2.06], "As103": [2.02, -2.07, -2.5], "O126": [2.47, -4.03, 0.03], "Al213": [3.66, -3.59, -1.51], "O168": [4.6, -2.76, -0.23], "O137": [4.84, -2.64, 2.23], "Al234": [2.07, -5.59, 0.74], "O212": [-4.58, -4.06, 0.59], "Al152": [5.07, -3.91, 1.01], "O167": [4.5, -5.38, 1.89]}}, "change of HSE06's formation energy in a cell of twice the area, eV": -0.06, "higher_forms_without_the_electronic_search": {"HSE06": [{"eV_higher": 0.04, "net_spin_moment_mu_B": 0, "new_bonds_angstrom": {"As100–Al119": 2.46, "Al119–O155": 1.82, "Al119–O188": 1.88, "Al119–Al242": 2.58, "O126–Al192": 1.87, "O164–Al242": 1.83, "O238–Al242": 1.86, "O241–Al242": 1.82}, "broken_bonds_angstrom": {"As100–Al242": 4.2, "Al119–O164": 4.09, "Al119–O238": 3.28, "Al119–O241": 3.71, "O126–Al152": 2.8, "O155–Al242": 3.13, "O188–Al242": 4.04}}], "r²SCAN": [{"eV_higher": 0.32, "net_spin_moment_mu_B": 0, "new_bonds_angstrom": {"Al119–Al242": 2.65}}, {"eV_higher": 0.75, "net_spin_moment_mu_B": 0, "new_bonds_angstrom": {"Al119–O155": 1.9}, "broken_bonds_angstrom": {"Al127–O155": 2.92, "O172–Al190": 2.88, "Al182–O239": 2.4, "O193–Al195": 2.73}}, {"eV_higher": 1.48, "net_spin_moment_mu_B": 0, "new_bonds_angstrom": {"O183–Al242": 1.97}, "broken_bonds_angstrom": {"Al135–O183": 3.18}}]}}, {"charge": "−1", "formation_energy_eV": {"HSE06": 7.5, "HISS": 8.12, "r²SCAN": 7.51}, "in_HSE06": {"net_spin_moment_mu_B": 1, "atoms": [{"atom": "Al119", "bonds_angstrom": {"O241": 1.813, "O164": 1.822, "O238": 1.833, "Al242": 2.547}, "bond_angles_degrees": [95.3, 98.4, 99.2, 114.0, 119.2, 126.8], "iao_charge": 0.86, "iao_charge_in_the_clean_stack": 1.36}, {"atom": "Al242", "bonds_angstrom": {"O155": 1.838, "O188": 1.9, "As100": 2.473, "Al119": 2.547}, "bond_angles_degrees": [87.6, 94.8, 109.3, 110.3, 112.5, 132.6], "iao_charge": 0.67, "iao_charge_in_the_clean_stack": 1.1}, {"atom": "Al192", "bonds_angstrom": {"O218": 1.764, "O164": 1.89, "As103": 2.464}, "bond_angles_degrees": [107.8, 113.3, 113.7], "iao_charge": 0.73, "iao_charge_in_the_clean_stack": 1.11}], "distances_across_the_defect_angstrom": {"Al119–Al242": 2.55, "Al119–Al192": 2.7, "Al242–Al192": 3.49}, "new_bonds_angstrom": {"Al119–Al242": 2.55}, "largest_move_of_a_host_atom_angstrom": {"within 5 Å": 0.24, "beyond": 0.12}, "hirshfeld_spins": {"Al192": 0.28, "Al119": 0.14, "Al242": 0.14, "As103": 0.04}, "hyperfine_couplings_MHz": [{"atom": "Al192", "isotope": "Al-27", "isotropic": 548.9, "principal_values": [524.3, 525.0, 597.5]}, {"atom": "Al119", "isotope": "Al-27", "isotropic": 249.2, "principal_values": [233.6, 237.9, 276.3]}, {"atom": "As103", "isotope": "As-75", "isotropic": 148.1, "principal_values": [135.0, 136.2, 173.2]}, {"atom": "Al242", "isotope": "Al-27", "isotropic": 90.1, "principal_values": [75.8, 80.6, 113.8]}], "localised_orbitals": [{"eV": 0.68, "spin": "up", "filling": 1.0, "share_on_the_near_atoms": 0.8, "largest_shares": {"Al192": 0.27, "Al119": 0.13, "Al242": 0.13, "As103": 0.06}}], "included_correction_for_periodic_images_eV": 0.07, "near_atoms_angstrom": {"Al119": [-1.15, -0.97, 0.58], "Al242": [-0.91, 1.38, -0.38], "Al192": [1.39, -1.24, -0.28], "O164": [0.02, -2.36, 0.39], "O188": [0.17, 2.86, 0.11], "O241": [-1.32, -1.02, 2.39], "O218": [2.76, -1.08, 0.82], "O155": [-2.66, 1.67, 0.12], "O238": [-2.93, -1.25, 0.24], "Al226": [-0.14, 0.06, 3.21], "Al165": [2.78, 0.47, 1.81], "Al144": [2.11, 2.68, 0.3], "As100": [-1.36, 1.46, -2.81], "O228": [-0.97, 1.51, 3.0], "O129": [1.61, -0.23, 3.14], "O186": [3.3, 1.38, 0.12], "O170": [2.11, 2.16, 2.12], "As103": [2.02, -2.08, -2.51]}}, "change of HSE06's formation energy in a cell of twice the area, eV": -0.07}, {"charge": "−2", "formation_energy_eV": {"HSE06": 8.92, "HISS": 9.79}, "in_HSE06": {"net_spin_moment_mu_B": 0, "atoms": [{"atom": "Al119", "bonds_angstrom": {"O164": 1.706, "O241": 1.857, "O238": 1.863, "Al242": 2.631}, "bond_angles_degrees": [92.6, 97.9, 101.4, 109.0, 116.4, 132.7], "iao_charge": 0.9, "iao_charge_in_the_clean_stack": 1.36}, {"atom": "Al242", "bonds_angstrom": {"O188": 1.859, "O155": 1.861, "As100": 2.521, "Al119": 2.631}, "bond_angles_degrees": [86.8, 91.8, 105.0, 108.7, 110.0, 139.0], "iao_charge": 0.62, "iao_charge_in_the_clean_stack": 1.1}, {"atom": "Al192", "bonds_angstrom": {"O218": 1.806, "As103": 2.543}, "bond_angles_degrees": [104.0], "iao_charge": 0.45, "iao_charge_in_the_clean_stack": 1.11}, {"atom": "O132", "bonds_angstrom": {"Al141": 1.703, "Al231": 1.774}, "bond_angles_degrees": [131.1], "iao_charge": -0.94, "iao_charge_in_the_clean_stack": -0.92}, {"atom": "Al174", "bonds_angstrom": {"O175": 1.761, "O205": 1.783, "O147": 1.791, "O203": 1.853}, "bond_angles_degrees": [93.1, 100.9, 102.9, 107.3, 123.6, 126.8], "iao_charge": 1.36, "iao_charge_in_the_clean_stack": 1.34}, {"atom": "O164", "bonds_angstrom": {"Al128": 1.7, "Al119": 1.706}, "bond_angles_degrees": [122.7], "iao_charge": -0.94, "iao_charge_in_the_clean_stack": -0.9}], "distances_across_the_defect_angstrom": {"Al119–Al242": 2.63, "Al242–Al192": 2.91, "Al119–Al192": 3.17}, "new_bonds_angstrom": {"Al119–Al242": 2.63}, "broken_bonds_angstrom": {"O132–Al174": 2.54, "O164–Al192": 3.17}, "largest_move_of_a_host_atom_angstrom": {"within 5 Å": 1.3, "beyond": 0.23}, "localised_orbitals": [{"eV": 0.26, "spin": "both", "filling": 1.0, "share_on_the_near_atoms": 0.73, "largest_shares": {"Al192": 0.24, "Al119": 0.12, "Al242": 0.1, "Al144": 0.09}}], "included_correction_for_periodic_images_eV": 0.28, "near_atoms_angstrom": {"Al242": [-0.74, 1.34, -0.34], "Al119": [-1.03, -1.11, 0.57], "Al192": [1.73, -0.17, -0.67], "O164": [-0.1, -2.53, 0.4], "O188": [0.16, 2.91, 0.11], "O241": [-1.27, -1.04, 2.41], "O218": [2.82, -0.78, 0.64], "O155": [-2.5, 1.63, 0.15], "O238": [-2.86, -1.28, 0.26], "Al226": [-0.07, 0.04, 3.17], "Al144": [2.13, 2.58, 0.18], "As100": [-1.33, 1.42, -2.79], "Al165": [2.92, 0.55, 1.88], "O129": [1.68, -0.26, 3.12], "O228": [-0.93, 1.48, 3.1], "O170": [2.1, 2.14, 2.12], "As103": [1.94, -1.92, -2.5], "O186": [3.66, 1.63, 0.27], "Al128": [-0.55, -4.01, 1.1], "O205": [-0.06, -0.53, 4.88], "O203": [-2.97, -0.22, 4.67], "Al174": [-1.48, 0.17, 5.7], "O175": [-0.9, 1.8, 6.02], "Al141": [-4.27, 0.81, 5.38], "O147": [-1.88, -1.08, 6.93], "Al231": [-2.28, 3.13, 6.2], "O132": [-3.33, 1.72, 6.46]}}, "change of HSE06's formation energy in a cell of twice the area, eV": -0.14}], "to_add_to_HSE06's_formation_energies_eV": {"with O from amorphous Al₂O₃ that is in equilibrium with the element Al": -5.0}, "charges_tried_and_not_held": {"r²SCAN": {"+2": "a hole lay in the stack's own filled states, wholly or in part", "−2": "the charge or a change of bonds went elsewhere in the stack"}}, "agreement_of_the_functionals": {"formation_energies_of_one_sign": "3 of 3"}, "run_times": ["r²SCAN relaxation in our DFT code, 18 runs (241 to 242 atoms): 144 to 901 s each on 16 vCPUs (AMD EPYC, Intel Xeon, Intel Xeon 6975P-C).", "search of the defect's forms with the learned potential PET-MAD, 2 runs (241 atoms): 326 to 384 s each on 16 vCPUs (AMD EPYC).", "r²SCAN single point with a search for lower states in our DFT code, 3 runs (241 to 242 atoms): 100 to 263 s each on 32 vCPUs (AMD EPYC, AMD EPYC 9755).", "r²SCAN rough single points on the proposed forms in our DFT code, 6 runs (241 atoms): 124 to 251 s each on 16 vCPUs (AMD EPYC, AMD EPYC 9755, Intel Xeon).", "relaxations with a learned potential, and not DFT, 3 runs (241 atoms): 6 to 15 s each on one shared H100.", "HSE06 relaxation in our DFT code, 2 runs (242 to 484 atoms): 32 to 51 s each on one H200.", "HSE06 single point with a search for lower states in our DFT code (242 atoms): 48 s on one H200.", "HSE06 relaxation in our DFT code, 4 runs (241 atoms): 286 to 3,402 s each on 32 vCPUs (AMD EPYC, Intel Xeon).", "HSE06 single point with a search for lower states in our DFT code, 5 runs (241 atoms): 889 to 2,331 s each on 32 vCPUs (AMD EPYC, Intel Xeon).", "HISS single point with a search for lower states in our DFT code, 3 runs (241 atoms): 944 to 1,580 s each on 32 vCPUs (AMD EPYC, Intel Xeon).", "HISS single point with a search for lower states in our DFT code (242 atoms): 74 s on one H200.", "TASK single point with a search for lower states in our DFT code, 4 runs (241 to 242 atoms): 99 to 400 s each on 32 vCPUs (AMD EPYC, Intel Xeon).", "HSE06 relaxation in our DFT code, 3 runs (483 atoms): 58 to 116 s each on one H100."]}